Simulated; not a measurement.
{"material": "PtSn₂ on 3C-SiC(001)", "family": "contacts to silicon carbide", "design": {"semiconductor": "3C-SiC", "face": "(001)", "contact": "PtSn2"}, "name": "PtSn₂ on 3C-SiC(001)", "semiconductor": "3C-SiC", "semiconductor_face": "(001)", "contact": "PtSn2", "contact_structure": "relaxed from COD 1539835", "contact_space_group": "Fm-3m", "spin": "none, so any magnetic order is left out", "terminating_element": null, "segregated_element": null, "method": "Periodic cells of alternating semiconductor and contact, each with two interfaces and its own orientation of the contact, which takes the strain. The learned potential PET-MAD chose each cell's endings and arrangement. Our DFT code then relaxed all but the semiconductor's middle in r²SCAN (PAW, 480 eV). A barrier joins r²SCAN's Fermi level to the bulk's HSE06 band edges through the electrostatic potential in that middle, with spin–orbit coupling in the valence edge. It and the interface energy are means of the cell's two interfaces. The interface energy is against the bulk semiconductor and the strained contact, whose strain energy is the learned potential's, at the chemical potentials given, which are in the middle of any range that is left free, and against the pure element for any added atoms. That with no reservoir has each cell at the potentials that favour it least, of those that the two crystals allow. A relaxation has settled once its forces are under 0.12 eV/Å and the next step promises under 0.03 eV, or once they are under 0.35 eV/Å and two steps have gained under 0.03 eV.", "check_against_measurements": {"summary": "This method failed its comparison with measurements on such contacts. Against 8 published barriers of cleanly laid or reacted contacts on bare 6H-SiC, it was 0.39 eV off (root mean square), and 0.18 eV too high on average. Seven more, on oxygen-covered 3C-SiC, were 0.71 eV too low. Over all 15, the difference between two contacts was 0.51 eV off, which is worse than the 0.41 eV of predicting none, and had the right sign in only 12 of 23 pairs that differ by 0.2 eV or more. Most compounds, and interface energies, are unchecked. The calculated gaps are 0.11 to 0.14 eV under the measured ones in Hara's thesis (Kyoto University). So these values are this method's, and aren't known to be a real contact's.", "properties": {}}, "notes": ["every interface is clean and at 0 K; the search lets the outer 3 to 4 Å of each crystal mix, which for a reactive metal can take up most or all of the contact, as that may be only 11 Å thick", "the search is short and can miss the lowest arrangement, and the barriers have no image lowering or band bending", "the k-mesh is shifted to leave out the zone's centre, so states at a band's very edge aren't sampled; a negative barrier means that the Fermi level lies in the band, and its size is rough", "VASP supplied the band edges' small steps from the k-mesh to the true extrema, and the spin–orbit shift"], "electron_barrier_eV": 0.46, "hole_barrier_eV": 1.76, "hse06_band_gap_eV": 2.22, "interface_energy_J_per_m2": 1.28, "interface_energy_with_no_reservoir_J_per_m2": 2.35, "values_are": "means over the cells", "cells_without_a_result": 0, "barrier_standard_error_eV": 0.21, "barrier_standard_error_is": "from these cells' scatter", "chemical_potentials_against_the_elements_eV": {"Si": -0.36, "C": -0.36, "Pt": -0.78, "Sn": -0.39}, "cells": [{"contact_face": "(100)", "contact_strains_percent": [-5.0, -5.0], "area_angstrom2": 37.9, "formula": "C36Pt14Si40Sn16", "electron_barrier_eV": 0.67, "hole_barrier_eV": 1.56, "interface_energy_J_per_m2": 1.05, "k_mesh": [4, 4, 1], "largest_force_eV_per_angstrom": 0.044, "relaxation_settled": true, "thickest_mixed_layer_angstrom": 0.0, "contact_atoms": 30, "contact_atoms_over_3.6_angstrom_from_the_semiconductors": 22, "structure_from_the_learned_potential": {"lattice_angstrom": [[6.157, 0.0, 0.0], [0.0, 6.157, 0.0], [3.093, -0.035, 37.345]], "species": ["Sn", "Sn", "Sn", "Sn", "Pt", "Pt", "Pt", "Pt", "Si", "Si", "Si", "Si", "C", "C", "C", "C", "Si", "Si", "Si", "Si", "C", "C", "C", "C", "Si", "Si", "Si", "Si", "C", "C", "C", "C", "Si", "Si", "Si", "Si", "C", "C", "C", "C", "Si", "Si", "Si", "Si", "C", "C", "C", "C", "Si", "Si", "Si", "Si", "C", "C", "C", "C", "Si", "Si", "Si", "Si", "C", "C", "C", "C", "Si", "Si", "Si", "Si", "C", "C", "C", "C", "Si", "Si", "Si", "Si", "C", "C", "C", "C", "Si", "Si", "Si", "Si", "Pt", "Pt", "Pt", "Pt", "Sn", "Sn", "Sn", "Sn", "Pt", "Pt", "Sn", "Sn", "Sn", "Sn", "Pt", "Pt", "Sn", "Sn", "Sn", "Sn", "Pt", "Pt"], "cartesian_positions_angstrom": [[1.541, 0.006, -14.061], [4.623, 0.004, -14.059], [4.62, 3.085, -14.061], [1.544, 3.082, -14.059], [3.083, 1.543, -12.283], [0.004, 4.621, -12.283], [-0.0, 1.543, -11.995], [3.078, 4.622, -11.995], [1.603, 1.545, -10.365], [4.554, 1.545, -10.364], [1.476, 4.623, -10.364], [4.682, 4.623, -10.365], [4.616, 3.084, -9.262], [1.539, 3.084, -9.262], [1.538, 0.005, -9.262], [4.617, 0.005, -9.262], [3.078, 6.154, -8.171], [3.078, 3.089, -8.17], [-0.001, 3.075, -8.171], [-0.001, 0.011, -8.172], [3.077, 1.542, -7.088], [-0.002, 4.621, -7.089], [3.077, 4.622, -7.078], [-0.002, 1.542, -7.079], [1.539, 1.541, -5.99], [1.536, 4.619, -5.989], [4.618, 4.62, -5.989], [4.616, 1.541, -5.99], [1.539, 0.002, -4.901], [1.539, 3.08, -4.901], [4.617, 0.002, -4.902], [4.618, 3.08, -4.901], [3.079, 3.079, -3.81], [3.079, 0.0, -3.81], [6.157, 3.079, -3.81], [6.157, 0.0, -3.81], [3.079, 4.618, -2.721], [3.079, 1.539, -2.721], [6.157, 4.618, -2.721], [6.157, 1.539, -2.721], [4.618, 1.539, -1.633], [4.618, 4.618, -1.633], [1.539, 1.539, -1.633], [1.539, 4.618, -1.633], [4.618, 3.079, -0.544], [4.618, 0.0, -0.544], [1.539, 3.079, -0.544], [1.539, 0.0, -0.544], [0.0, 0.0, 0.544], [0.0, 3.079, 0.544], [3.079, 0.0, 0.544], [3.079, 3.079, 0.544], [0.0, 1.539, 1.633], [0.0, 4.618, 1.633], [3.079, 1.539, 1.633], [3.079, 4.618, 1.633], [1.539, 4.618, 2.721], [1.539, 1.539, 2.721], [4.618, 4.618, 2.721], [4.618, 1.539, 2.721], [1.539, 0.0, 3.81], [1.539, 3.079, 3.81], [4.618, 0.0, 3.81], [4.618, 3.079, 3.81], [3.079, 3.078, 4.898], [3.079, -0.003, 4.898], [6.158, 3.075, 4.899], [6.157, -0.0, 4.898], [3.079, 1.537, 5.988], [6.157, 4.616, 5.987], [6.157, 1.537, 5.997], [3.079, 4.616, 5.996], [1.533, 4.613, 7.079], [1.547, 1.536, 7.08], [4.611, 1.535, 7.08], [4.625, 4.614, 7.08], [1.54, 6.152, 8.169], [1.54, 3.074, 8.171], [4.619, 6.152, 8.171], [4.619, 3.074, 8.171], [3.08, 6.089, 9.272], [0.002, 0.058, 9.273], [0.002, 3.01, 9.272], [3.081, 3.137, 9.273], [3.069, 1.534, 10.903], [6.148, 4.612, 10.903], [3.074, 4.614, 11.192], [6.153, 1.535, 11.193], [4.617, 3.07, 12.969], [1.539, 6.148, 12.969], [4.619, 6.148, 12.969], [1.541, 3.069, 12.969], [3.085, 1.528, 14.724], [0.006, 4.606, 14.724], [4.626, 6.144, 16.425], [4.628, 3.064, 16.426], [1.547, 3.065, 16.425], [1.549, 6.142, 16.426], [0.012, 1.522, 18.128], [3.09, 4.601, 18.128], [1.551, 6.137, 19.827], [1.553, 3.058, 19.829], [4.629, 3.059, 19.827], [4.632, 6.136, 19.829], [3.093, 1.516, 21.529], [0.014, 4.594, 21.529]]}, "structure_relaxed_in_r2scan": {"lattice_angstrom": [[6.157, 0.0, 0.0], [0.0, 6.157, 0.0], [3.1, -0.08, 37.314]], "species": ["Sn", "Sn", "Sn", "Sn", "Pt", "Pt", "Pt", "Pt", "Si", "Si", "Si", "Si", "C", "C", "C", "C", "Si", "Si", "Si", "Si", "C", "C", "C", "C", "Si", "Si", "Si", "Si", "C", "C", "C", "C", "Si", "Si", "Si", "Si", "C", "C", "C", "C", "Si", "Si", "Si", "Si", "C", "C", "C", "C", "Si", "Si", "Si", "Si", "C", "C", "C", "C", "Si", "Si", "Si", "Si", "C", "C", "C", "C", "Si", "Si", "Si", "Si", "C", "C", "C", "C", "Si", "Si", "Si", "Si", "C", "C", "C", "C", "Si", "Si", "Si", "Si", "Pt", "Pt", "Pt", "Pt", "Sn", "Sn", "Sn", "Sn", "Pt", "Pt", "Sn", "Sn", "Sn", "Sn", "Pt", "Pt", "Sn", "Sn", "Sn", "Sn", "Pt", "Pt"], "cartesian_positions_angstrom": [[1.534, 0.01, -14.025], [4.624, 0.01, -14.025], [4.613, 3.088, -14.025], [1.546, 3.088, -14.025], [3.079, 1.532, -12.232], [0.001, 4.611, -12.232], [0.0, 1.53, -12.035], [3.079, 4.608, -12.035], [1.607, 1.539, -10.358], [4.551, 1.539, -10.358], [1.472, 4.617, -10.358], [4.685, 4.617, -10.358], [4.618, 3.078, -9.269], [1.54, 3.078, -9.268], [1.539, -0.001, -9.269], [4.618, -0.001, -9.269], [3.079, 6.151, -8.179], [3.079, 3.084, -8.178], [-0.0, 3.072, -8.179], [-0.0, 0.006, -8.179], [3.078, 1.538, -7.089], [0.0, 4.618, -7.09], [3.078, 4.618, -7.083], [0.0, 1.538, -7.083], [1.541, 1.54, -5.993], [1.537, 4.618, -5.994], [4.62, 4.618, -5.994], [4.617, 1.54, -5.994], [1.539, -0.0, -4.902], [1.54, 3.079, -4.901], [4.618, 0.0, -4.902], [4.618, 3.079, -4.901], [3.079, 3.079, -3.81], [3.079, 0.0, -3.81], [6.157, 3.079, -3.81], [6.157, 0.0, -3.81], [3.079, 4.618, -2.721], [3.079, 1.539, -2.721], [6.157, 4.618, -2.721], [6.157, 1.539, -2.721], [4.618, 1.539, -1.633], [4.618, 4.618, -1.633], [1.539, 1.539, -1.633], [1.539, 4.618, -1.633], [4.618, 3.079, -0.544], [4.618, 0.0, -0.544], [1.539, 3.079, -0.544], [1.539, 0.0, -0.544], [0.0, 0.0, 0.544], [0.0, 3.079, 0.544], [3.079, 0.0, 0.544], [3.079, 3.079, 0.544], [0.0, 1.539, 1.633], [0.0, 4.618, 1.633], [3.079, 1.539, 1.633], [3.079, 4.618, 1.633], [1.539, 4.618, 2.721], [1.539, 1.539, 2.721], [4.618, 4.618, 2.721], [4.618, 1.539, 2.721], [1.539, 0.0, 3.81], [1.539, 3.079, 3.81], [4.618, 0.0, 3.81], [4.618, 3.079, 3.81], [3.078, 3.08, 4.903], [3.078, -0.002, 4.902], [6.157, 3.076, 4.903], [6.157, 0.002, 4.903], [3.077, 1.539, 5.992], [6.156, 4.618, 5.992], [6.156, 1.539, 5.999], [3.077, 4.618, 5.999], [1.532, 4.618, 7.089], [1.544, 1.539, 7.089], [4.61, 1.539, 7.089], [4.622, 4.617, 7.088], [1.537, 6.157, 8.179], [1.537, 3.078, 8.179], [4.616, 6.156, 8.179], [4.616, 3.078, 8.179], [3.076, 6.089, 9.268], [-0.002, 0.068, 9.268], [-0.002, 3.011, 9.268], [3.076, 3.146, 9.268], [3.063, 1.54, 10.945], [6.142, 4.619, 10.945], [3.067, 4.618, 11.145], [6.146, 1.54, 11.145], [4.614, 3.076, 12.938], [1.536, 6.155, 12.938], [4.615, 6.15, 12.938], [1.536, 3.071, 12.938], [3.094, 1.534, 14.786], [0.016, 4.612, 14.786], [4.634, 6.149, 16.409], [4.637, 3.068, 16.409], [1.555, 3.07, 16.409], [1.558, 6.147, 16.409], [0.02, 1.526, 18.116], [3.098, 4.604, 18.116], [1.558, 6.138, 19.821], [1.563, 3.058, 19.821], [4.636, 3.059, 19.821], [4.642, 6.136, 19.821], [3.102, 1.513, 21.441], [0.024, 4.591, 21.441]]}}, {"contact_face": "(110)", "contact_strains_percent": [0.8, -5.0], "area_angstrom2": 56.9, "formula": "C60Pt16Si66Sn22", "electron_barrier_eV": 0.26, "hole_barrier_eV": 1.97, "interface_energy_J_per_m2": 1.5, "k_mesh": [4, 4, 1], "largest_force_eV_per_angstrom": 0.048, "relaxation_settled": true, "thickest_mixed_layer_angstrom": 0.0, "contact_atoms": 38, "contact_atoms_over_3.6_angstrom_from_the_semiconductors": 24, "structure_from_the_learned_potential": {"lattice_angstrom": [[6.157, 0.0, 0.0], [0.0, 9.236, 0.0], [-0.665, 4.606, 37.985]], "species": ["Sn", "Sn", "Pt", "Pt", "Sn", "Sn", "Sn", "Sn", "Pt", "Pt", "Sn", "Pt", "Pt", "Si", "Si", "Si", "Si", "Si", "Si", "C", "C", "C", "C", "C", "C", "Si", "Si", "Si", "Si", "Si", "Si", "C", "C", "C", "C", "C", "C", "Si", "Si", "Si", "Si", "Si", "Si", "C", "C", "C", "C", "C", "C", "Si", "Si", "Si", "Si", "Si", "Si", "C", "C", "C", "C", "C", "C", "Si", "Si", "Si", "Si", "Si", "Si", "C", "C", "C", "C", "C", "C", "Si", "Si", "Si", "Si", "Si", "Si", "C", "C", "C", "C", "C", "C", "Si", "Si", "Si", "Si", "Si", "Si", "C", "C", "C", "C", "C", "C", "Si", "Si", "Si", "Si", "Si", "Si", "C", "C", "C", "C", "C", "C", "Si", "Si", "Si", "Si", "Si", "Si", "C", "C", "C", "C", "C", "C", "Si", "Si", "Si", "Si", "Si", "Si", "C", "C", "C", "C", "C", "C", "Si", "Si", "Si", "Si", "Si", "Si", "Pt", "Pt", "Pt", "Sn", "Pt", "Sn", "Sn", "Sn", "Pt", "Pt", "Sn", "Sn", "Sn", "Sn", "Sn", "Pt", "Pt", "Sn", "Sn", "Sn", "Sn", "Pt", "Pt", "Sn", "Sn"], "cartesian_positions_angstrom": [[1.61, 0.639, -14.931], [1.604, 5.586, -14.876], [0.082, 3.104, -14.962], [6.092, 7.727, -14.9], [4.65, 0.874, -14.652], [4.673, 5.345, -14.625], [2.009, 3.09, -13.162], [3.019, 7.696, -12.633], [3.214, 5.115, -12.218], [3.198, 1.059, -12.212], [6.115, 7.972, -12.199], [6.062, 4.515, -12.158], [6.09, 1.538, -12.12], [1.545, 4.679, -10.468], [1.572, 1.487, -10.434], [4.608, 4.656, -10.383], [4.587, 1.509, -10.37], [4.329, 7.701, -10.218], [1.824, 7.702, -10.212], [1.566, 3.085, -9.365], [4.602, 3.084, -9.314], [1.53, 6.132, -9.25], [1.537, 0.031, -9.232], [4.619, 6.14, -9.222], [4.613, 0.027, -9.21], [0.014, 3.083, -8.232], [3.07, 3.084, -8.206], [0.001, 6.158, -8.162], [0.0, 0.007, -8.155], [3.072, 6.137, -8.141], [3.073, 0.026, -8.128], [0.004, 4.604, -7.101], [0.004, 1.561, -7.099], [3.074, 4.598, -7.08], [3.074, 1.57, -7.076], [0.002, 7.698, -7.078], [3.072, 7.697, -7.074], [4.621, 4.608, -5.996], [4.621, 1.555, -5.993], [1.536, 4.609, -5.989], [1.536, 1.553, -5.988], [4.618, 7.697, -5.985], [1.536, 7.698, -5.98], [1.537, 3.08, -4.896], [1.538, 6.154, -4.903], [1.538, 0.007, -4.903], [4.62, 3.081, -4.899], [4.619, 6.153, -4.906], [4.618, 0.006, -4.907], [3.079, 0.0, -3.81], [3.079, 3.079, -3.81], [3.079, 6.157, -3.81], [6.157, 0.0, -3.81], [6.157, 3.079, -3.81], [6.157, 6.157, -3.81], [3.079, 1.539, -2.721], [3.079, 4.618, -2.721], [3.079, 7.696, -2.721], [6.157, 1.539, -2.721], [6.157, 4.618, -2.721], [6.157, 7.696, -2.721], [4.618, 7.696, -1.633], [4.618, 1.539, -1.633], [4.618, 4.618, -1.633], [1.539, 7.696, -1.633], [1.539, 1.539, -1.633], [1.539, 4.618, -1.633], [4.618, 0.0, -0.544], [4.618, 3.079, -0.544], [4.618, 6.157, -0.544], [1.539, 0.0, -0.544], [1.539, 3.079, -0.544], [1.539, 6.157, -0.544], [0.0, 6.157, 0.544], [0.0, 0.0, 0.544], [0.0, 3.079, 0.544], [3.079, 6.157, 0.544], [3.079, 0.0, 0.544], [3.079, 3.079, 0.544], [0.0, 7.696, 1.633], [0.0, 1.539, 1.633], [0.0, 4.618, 1.633], [3.079, 7.696, 1.633], [3.079, 1.539, 1.633], [3.079, 4.618, 1.633], [1.539, 4.618, 2.721], [1.539, 7.696, 2.721], [1.539, 1.539, 2.721], [4.618, 4.618, 2.721], [4.618, 7.696, 2.721], [4.618, 1.539, 2.721], [1.539, 6.157, 3.81], [1.539, 0.0, 3.81], [1.539, 3.079, 3.81], [4.618, 6.157, 3.81], [4.618, 0.0, 3.81], [4.618, 3.079, 3.81], [3.079, 3.079, 4.899], [3.079, 6.156, 4.893], [3.079, -0.006, 4.896], [6.157, 3.079, 4.902], [6.157, 6.156, 4.896], [6.158, -0.007, 4.898], [3.081, 1.534, 5.984], [6.157, 1.533, 5.99], [3.081, 7.688, 5.987], [3.077, 4.624, 5.992], [0.002, 7.687, 5.994], [6.156, 4.625, 5.998], [1.544, 1.529, 7.067], [4.616, 1.525, 7.073], [1.546, 7.683, 7.076], [4.617, 7.688, 7.078], [4.613, 4.628, 7.08], [1.541, 4.632, 7.083], [1.531, 3.082, 8.15], [1.56, 9.216, 8.153], [4.605, 3.078, 8.154], [4.624, 9.216, 8.176], [4.612, 6.164, 8.198], [1.545, 6.164, 8.213], [6.146, 3.063, 9.219], [3.064, 3.054, 9.226], [0.032, 9.22, 9.232], [3.078, 9.212, 9.265], [6.144, 6.18, 9.288], [3.092, 6.176, 9.315], [0.026, 1.533, 10.281], [3.068, 1.532, 10.312], [6.108, 4.616, 10.342], [3.056, 4.595, 10.352], [0.039, 7.709, 10.386], [3.12, 7.698, 10.461], [4.644, 1.342, 11.351], [1.496, 4.503, 11.376], [4.578, 4.376, 11.394], [1.536, 1.549, 11.399], [1.556, 7.724, 11.524], [4.711, 8.1, 11.514], [1.32, 3.049, 13.162], [1.353, 0.098, 13.202], [4.601, 2.892, 13.181], [1.156, 5.839, 13.615], [5.366, 7.649, 13.852], [3.992, 5.466, 13.834], [3.816, 0.525, 13.976], [0.889, 2.978, 15.888], [2.393, 5.416, 16.12], [2.442, 0.756, 16.295], [3.979, 3.083, 15.972], [0.833, 7.852, 16.063], [3.95, 7.663, 16.283], [0.886, 5.402, 18.363], [0.891, 0.785, 18.507], [5.531, 3.09, 18.316], [5.528, 7.703, 18.516], [3.996, 0.807, 18.519], [3.967, 5.349, 18.445], [3.98, 7.696, 20.824], [3.967, 3.099, 20.809], [2.438, 5.396, 20.729], [2.463, 0.783, 20.819], [0.858, 3.099, 20.675], [0.931, 7.703, 20.787]]}, "structure_relaxed_in_r2scan": {"lattice_angstrom": [[6.157, 0.0, 0.0], [0.0, 9.236, 0.0], [-0.56, 4.598, 37.833]], "species": ["Sn", "Sn", "Pt", "Pt", "Sn", "Sn", "Sn", "Sn", "Pt", "Pt", "Sn", "Pt", "Pt", "Si", "Si", "Si", "Si", "Si", "Si", "C", "C", "C", "C", "C", "C", "Si", "Si", "Si", "Si", "Si", "Si", "C", "C", "C", "C", "C", "C", "Si", "Si", "Si", "Si", "Si", "Si", "C", "C", "C", "C", "C", "C", "Si", "Si", "Si", "Si", "Si", "Si", "C", "C", "C", "C", "C", "C", "Si", "Si", "Si", "Si", "Si", "Si", "C", "C", "C", "C", "C", "C", "Si", "Si", "Si", "Si", "Si", "Si", "C", "C", "C", "C", "C", "C", "Si", "Si", "Si", "Si", "Si", "Si", "C", "C", "C", "C", "C", "C", "Si", "Si", "Si", "Si", "Si", "Si", "C", "C", "C", "C", "C", "C", "Si", "Si", "Si", "Si", "Si", "Si", "C", "C", "C", "C", "C", "C", "Si", "Si", "Si", "Si", "Si", "Si", "C", "C", "C", "C", "C", "C", "Si", "Si", "Si", "Si", "Si", "Si", "Pt", "Pt", "Pt", "Sn", "Pt", "Sn", "Sn", "Sn", "Pt", "Pt", "Sn", "Sn", "Sn", "Sn", "Sn", "Pt", "Pt", "Sn", "Sn", "Sn", "Sn", "Pt", "Pt", "Sn", "Sn"], "cartesian_positions_angstrom": [[1.522, 0.667, -14.889], [1.522, 5.592, -14.813], [0.026, 3.098, -14.916], [6.051, 7.745, -14.897], [4.57, 0.903, -14.646], [4.624, 5.34, -14.57], [2.093, 3.112, -13.26], [2.992, 7.704, -12.7], [3.205, 5.123, -12.157], [3.175, 1.083, -12.16], [6.089, 8.097, -12.22], [6.081, 4.433, -12.174], [6.116, 1.579, -12.126], [1.548, 4.663, -10.469], [1.583, 1.495, -10.426], [4.628, 4.645, -10.385], [4.598, 1.51, -10.371], [4.342, 7.691, -10.226], [1.807, 7.696, -10.226], [1.571, 3.083, -9.347], [4.608, 3.079, -9.307], [1.524, 6.132, -9.256], [1.536, 0.023, -9.238], [4.628, 6.135, -9.23], [4.621, 0.018, -9.222], [0.019, 3.078, -8.23], [3.076, 3.081, -8.202], [0.004, 6.162, -8.163], [0.003, -0.004, -8.159], [3.073, 6.13, -8.153], [3.076, 0.023, -8.138], [0.006, 4.607, -7.098], [0.007, 1.552, -7.097], [3.078, 4.6, -7.077], [3.078, 1.56, -7.074], [0.003, 7.696, -7.07], [3.075, 7.692, -7.08], [4.625, 4.608, -5.996], [4.624, 1.55, -5.995], [1.537, 4.61, -5.992], [1.537, 1.549, -5.99], [4.618, 7.695, -5.988], [1.539, 7.695, -5.983], [1.538, 3.079, -4.896], [1.539, 6.153, -4.901], [1.539, 0.003, -4.901], [4.621, 3.079, -4.898], [4.619, 6.153, -4.904], [4.619, 0.004, -4.905], [3.079, 0.0, -3.81], [3.079, 3.079, -3.81], [3.079, 6.157, -3.81], [6.157, 0.0, -3.81], [6.157, 3.079, -3.81], [6.157, 6.157, -3.81], [3.079, 1.539, -2.721], [3.079, 4.618, -2.721], [3.079, 7.696, -2.721], [6.157, 1.539, -2.721], [6.157, 4.618, -2.721], [6.157, 7.696, -2.721], [4.618, 7.696, -1.633], [4.618, 1.539, -1.633], [4.618, 4.618, -1.633], [1.539, 7.696, -1.633], [1.539, 1.539, -1.633], [1.539, 4.618, -1.633], [4.618, 0.0, -0.544], [4.618, 3.079, -0.544], [4.618, 6.157, -0.544], [1.539, 0.0, -0.544], [1.539, 3.079, -0.544], [1.539, 6.157, -0.544], [0.0, 6.157, 0.544], [0.0, 0.0, 0.544], [0.0, 3.079, 0.544], [3.079, 6.157, 0.544], [3.079, 0.0, 0.544], [3.079, 3.079, 0.544], [0.0, 7.696, 1.633], [0.0, 1.539, 1.633], [0.0, 4.618, 1.633], [3.079, 7.696, 1.633], [3.079, 1.539, 1.633], [3.079, 4.618, 1.633], [1.539, 4.618, 2.721], [1.539, 7.696, 2.721], [1.539, 1.539, 2.721], [4.618, 4.618, 2.721], [4.618, 7.696, 2.721], [4.618, 1.539, 2.721], [1.539, 6.157, 3.81], [1.539, 0.0, 3.81], [1.539, 3.079, 3.81], [4.618, 6.157, 3.81], [4.618, 0.0, 3.81], [4.618, 3.079, 3.81], [3.078, 3.082, 4.902], [3.078, 6.156, 4.898], [3.077, -0.005, 4.9], [6.156, 3.081, 4.904], [6.155, 6.157, 4.899], [6.156, -0.006, 4.901], [3.077, 1.537, 5.987], [6.152, 1.533, 5.99], [3.077, 7.688, 5.99], [3.073, 4.625, 5.996], [-0.004, 7.688, 5.996], [6.151, 4.626, 5.998], [1.537, 1.532, 7.071], [4.611, 1.527, 7.079], [1.539, 7.682, 7.083], [4.611, 7.688, 7.087], [4.609, 4.628, 7.089], [1.534, 4.634, 7.089], [1.518, 3.085, 8.149], [1.551, 9.219, 8.15], [4.6, 3.075, 8.158], [4.615, 9.219, 8.179], [4.605, 6.163, 8.202], [1.537, 6.164, 8.215], [6.138, 3.062, 9.235], [3.051, 3.052, 9.228], [0.026, 9.225, 9.238], [3.065, 9.216, 9.272], [6.137, 6.181, 9.3], [3.081, 6.173, 9.325], [0.02, 1.529, 10.293], [3.038, 1.535, 10.305], [6.1, 4.616, 10.361], [3.041, 4.588, 10.349], [0.033, 7.719, 10.382], [3.11, 7.699, 10.464], [4.61, 1.38, 11.336], [1.491, 4.44, 11.396], [4.559, 4.358, 11.398], [1.523, 1.554, 11.442], [1.544, 7.779, 11.526], [4.7, 8.098, 11.508], [1.306, 3.051, 13.209], [1.404, 0.074, 13.258], [4.602, 2.901, 13.193], [1.209, 5.846, 13.609], [5.384, 7.632, 13.818], [4.051, 5.446, 13.852], [3.886, 0.535, 13.961], [0.954, 3.033, 15.896], [2.44, 5.443, 16.145], [2.472, 0.768, 16.268], [4.01, 3.082, 15.947], [0.885, 7.863, 16.011], [3.98, 7.685, 16.268], [0.924, 5.421, 18.353], [0.922, 0.81, 18.454], [5.561, 3.106, 18.246], [5.587, 7.723, 18.471], [4.047, 0.823, 18.467], [4.041, 5.379, 18.412], [4.02, 7.726, 20.763], [3.99, 3.109, 20.737], [2.505, 5.405, 20.631], [2.507, 0.82, 20.728], [0.905, 3.116, 20.602], [0.997, 7.72, 20.724]]}}], "notes_on_the_results": {"notes": ["the search could add or remove atoms at the chemical potentials given, as if from a reservoir, and the interface energy includes what that gained; had the two crystals been their only source, with pure elements left over, the same cells would give 2.35 J/m², or less if those elements reacted in turn"]}, "run_times": ["structure search with the learned potential PET-MAD, 3 runs (106 to 164 atoms): 465 to 927 s each on 16 vCPUs (AMD EPYC).", "r²SCAN relaxation in our DFT code, 2 runs (106 to 164 atoms): 114 to 181 s each on 16 vCPUs (AMD EPYC, Intel Xeon).", "r²SCAN single point in our DFT code (106 atoms): 137 s on 16 vCPUs (AMD EPYC).", "r²SCAN single point in our DFT code (164 atoms): 172 s on 16 vCPUs (AMD EPYC)."]}